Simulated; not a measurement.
{"formula": "FeCl3", "space_group": "P312", "property": "band gap", "method": {"name": "HSE06, without phonons or spin–orbit coupling", "program": "dft", "known_error": "In our tests on 44 magnetic insulators of 3d metals, HSE06 missed the measured gap, mostly an edge of absorption, by 0.7 eV on average, and was usually too wide."}, "notes": ["Whether the gap is direct is judged in the zone of the magnetic cell, which is twice as large as the crystal's primitive cell and folds its bands.", "Excitations within a partly filled d shell can absorb light far below this gap.", "The remaining notes are on the crystal's structure and ground state.", "r²SCAN+U+rVV10 can choose the wrong magnetic order, or give one to a crystal that really has none."], "structure": {"cell": {"a": 6.067, "c": 17.413}, "sites": [["Fe", "1a", 0, 0, 0], ["Fe", "1c", "1/3", "2/3", 0], ["Fe", "2g", 0, 0, 0.3324], ["Fe", "2i", "2/3", "1/3", 0.3326], ["Cl", "6l", 0.0219, 0.3336, 0.0785], ["Cl", "6l", 0.3331, 0.0199, 0.4107], ["Cl", "6l", 0.3337, 0.0225, 0.7462]], "relaxed_in": "r²SCAN+U+rVV10 (U = 2.5 eV on Fe)", "starting_structure": "a calculated one from the Open Quantum Materials Database"}, "values": {"band_gap_eV": 2.85, "gap_type": "indirect", "least_direct_gap_eV": 2.94, "sizes_of_the_largest_moments_within_atomic_spheres_μB": {"Fe": 4.11, "Cl": 0.21}}, "measured": ["Measured on FeCl3 (rhombohedral): ordered moment 4.3 μB (for Fe, neutron diffraction).", "Measured on FeCl3 (R-3): ordered moment 4.3 μB (for Fe, 4.2 K)."], "ground_state": {"method": "r²SCAN+U+rVV10", "program": "dft", "energy_above_hull_meV_per_atom": 0, "band_gap_eV": 2.16, "magnetic_order": "antiferromagnetic"}, "run_times": {"this_property": ["HSE06 single point with band energies (48 atoms, 9 k-points, bands at 3 k-points, spin-polarised): 3.4 min on 32 vCPUs (AMD EPYC)."]}}